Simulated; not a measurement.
{"formula": "MgZn2P2", "space_group": "P-3m1", "property": "lattice thermal conductivity", "of": {"temperature_K": 600}, "method": {"name": "the phonons' Boltzmann equation with three-phonon, four-phonon and isotope scattering, and wave-like tunnelling between branches, on forces from r²SCAN", "program": "The DFT code, phono3py 4.13 and FourPhonon 1.3, with our own scripts for the force constants", "known_error": "In our tests near 300 K, some in PBEsol, crystals that were too anharmonic for this method or had imaginary modes came out at 0.3 to 4 times the measured value."}, "notes": ["The crystal is taken as perfectly ordered, and any mixing of its elements on one kind of site, as in a solid solution, would usually lower the conductivity, and greatly if their masses differ widely.", "Wavevectors q are in the reciprocal axes of the conventional cell."], "caution": "Some of these results are doubtful; see the notes after them.", "structure": {"cell": {"a": 3.922, "c": 6.484}, "sites": [["Mg", "1a", 0, 0, 0], ["Zn", "2d", "1/3", "2/3", 0.3675], ["P", "2d", "1/3", "2/3", 0.7562]], "relaxed_in": "r²SCAN", "starting_structure": "a calculated one, made by putting other elements into a structure from the Materials Project or the Crystallography Open Database and relaxing it with the learned potential PET-OMat"}, "values": {"conductivity_W_per_m_K": null}, "ground_state": {"method": "r²SCAN", "program": "dft", "energy_above_hull_meV_per_atom": 0, "magnetic_order": "none"}, "notes_on_the_results": {"notes": ["The conductivity isn't settled, since in displacements as large as thermal motion's at 600 K the cubic forces are 33.5% of the harmonic ones, and we trust force constants of the lattice at rest only up to 30%. The fitted force constants give no imaginary phonon.", "Its phonons' widths are on average 10.5% of their frequencies, where we trust this perturbation theory only up to 8%. The solution itself came to 1.72 W/(m K), as a mean over directions. That and the figures below may be far off, and count as no values. In our tests, crystals that were too anharmonic mostly came out at 0.4 to 0.9 times their measured conductivities, but CuI at 4 times. The force constants were fitted to the forces in 114 randomly displaced supercells, with Born charges found by perturbation theory with r²SCAN.", "By direction, the solution came to 1.92 W/(m K) in the plane of a and b, and 1.33 along c.", "The heat capacity is 2.35 MJ/(m³ K). In displacements as large as classical thermal motion's, the cubic forces are 34% of the harmonic ones. The strongest bonds set that figure, which says little of a loosely held atom. Over all the modes, most of which carry little heat, the phonons' widths are on average 10.5% of their frequencies. Four-phonon collisions make 18% of the scattering of those that carry the heat.", "Half of the heat is carried by phonons below 64 cm⁻¹, and nine tenths below 130, in a spectrum that reaches 344. Half is carried by free paths of over 8.8 nm, in modes that hold 0.81% of the heat capacity. Half is carried by phonons that are faster than 2.7 km/s, and half by those that live longer than 2.7 ps. These medians follow whichever modes still carry the heat, so more scattering can raise them.", "By frequency, in steps of 25 cm⁻¹ from zero, the shares of the heat are 7, 32, 24, 17, 9, 3, 1, 1, 1 and 1%, with 5% above 250. By branch, counted from the lowest at each wavevector, the first 6 carry 16, 37, 28, 4, 4 and 2%, and the other 9 together 8%.", "These are the 8 modes with the largest shares of the heat on this mesh of 2,601 wavevectors, each with its number of equivalent wavevectors, its frequency, speed and lifetime, and their joint share: branch 3 at q = (1/17, 0, 0), ×6, 35 cm⁻¹, 6.0 km/s, 16 ps, 7.5%; branch 2 at q = (1/17, 0, 0), ×6, 20 cm⁻¹, 3.3 km/s, 27 ps, 4.2%; branch 3 at q = (0, 0, 1/9), ×2, 33 cm⁻¹, 5.7 km/s, 21 ps, 3.4%; branch 1 at q = (1/17, 0, 1/9), ×6, 27 cm⁻¹, 3.2 km/s, 24 ps, 3.0%; branch 2 at q = (1/17, 0, 1/9), ×6, 29 cm⁻¹, 3.3 km/s, 22 ps, 2.9%; branch 2 at q = (0, 1/17, 1/9), ×6, 29 cm⁻¹, 3.5 km/s, 18 ps, 2.5%; branch 3 at q = (0, 1/17, 1/9), ×6, 45 cm⁻¹, 5.5 km/s, 5.2 ps, 1.9%; branch 2 at q = (1/17, 1/17, 0), ×6, 35 cm⁻¹, 3.3 km/s, 16 ps, 1.8%. The modes nearest Γ also stand for the longer waves that the mesh misses, so their shares, and those of the lowest frequencies, depend on the mesh. The four-phonon rates are sampled at random, so the lifetime and share of a mode that is scattered mostly that way can be far off.", "It would be 19% higher without four-phonon scattering, 1% higher with one isotope of each element, and the same by relaxation times. Tunnelling between modes gives 18% of it, or 0.30 W/(m K), which is left out of the shares of the heat above. Our own correction for the longest sound waves, which phono3py's mesh samples poorly, gives 10% of the conductivity. In grains of 100 nm, whose walls scatter every phonon, it is 1.44 W/(m K), or 84% as much. That includes 0.30 W/(m K) of tunnelling, which was calculated again with the walls' scattering added to the modes' widths. Of the heat in those grains, tunnelling aside, half is carried below 72 cm⁻¹ and nine tenths below 155, and the lowest three branches carry 77%. With tunnelling, the conductivity within such a grain is 1.62 W/(m K) along a, 1.62 along b and 1.08 along c. Tunnelling isn't calculated again for the mean values without four-phonon scattering and with one isotope of each element, but is held at 0.30 W/(m K).", "By the fitted force constants, the lowest optical mode at Γ is 98 cm⁻¹, moving the atoms mostly perpendicular to c, with 73% of its kinetic energy on Zn and 27% on P; and the lowest mode of the waves that double the cell, at A, is 60 cm⁻¹, moving the atoms mostly perpendicular to c, with 71% of its kinetic energy on Zn and 29% on P. A mode can be low because its atoms are heavy, so these shares needn't show which atom is held most loosely.", "At 600 K its phonons are strongly damped. Heat then also shifts their frequencies, which is left out, and can change the value by a third or more.", "A separate calculation of its harmonic spectrum, by frozen waves, found no imaginary mode at its own wavevectors.", "The remaining notes are on the crystal's structure and ground state.", "At its size, the gap in r²SCAN is typically 20 to 40% too narrow, by our tests, and can be under half the real one."]}, "run_times": {"this_property": ["Drawing of randomly displaced supercells: 1 s on 4 vCPUs (AMD EPYC).", "r²SCAN single point, 115 runs: from 6 s (20 atoms, 20 k-points) to 43 s (30 atoms, 3×3×3 k-mesh) on 4 vCPUs, summing to 25 min.", "r²SCAN single point, 3 runs (30 atoms): from 10 s (36 k-points) to 29 s (3×3×3 k-mesh) on 16 vCPUs, summing to 50 s.", "r²SCAN DFPT permittivity and Born charges with their ground state (5 atoms, 240 k-points, 648-point k-mesh for the density and further k-points of its own for the field's response): 34 s on 4 vCPUs (Intel Xeon 6975P-C).", "phono3py and FourPhonon, phonon Boltzmann transport with three-phonon scattering and randomly sampled four-phonon processes, after a fit of force constants to given forces (5 atoms, 2,601 three-phonon q-points): 3.2 min on 16 vCPUs (AMD EPYC).", "Together these used 2.8 vCPU-hours."]}}